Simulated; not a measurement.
{"conductor": "CoSi2 (fluorite)", "space_group": "Fm-3m (225)", "shape": "a free-standing (111) film with both faces ending in Si that, as cut, lies 0.77 Å above the next layer, of Co", "atoms_in_the_bare_cut's_repeat": "Co2Si4", "nominal_thickness_nm_at_r²SCAN's_lattice": 0.61, "series": ["The (111) films of CoSi2 (fluorite) with both faces ending in Si that, as cut, lies 0.77 Å above the next layer, of Co", "Conductors' bare films of about 0.7 nm in thickness"], "about": "The ballistic conductance counts the channels that are open along the current, with the atoms at rest. It's the most that this perfect periodic structure could pass, with ideal contacts, and isn't a resistivity: a real line conducts far less once it's longer than a mean free path, and roughness can scatter its surface's states most.", "method": "Plane-wave PAW DFT in VASP, in r²SCAN, PBEsol and RPBE, at 450 eV, with the datasets Si and Co, about 15 Å of vacuum and no dipole correction. The structure is r²SCAN's, and in PBEsol and RPBE it's scaled evenly to that method's own bulk volume, without being relaxed again. The self-consistent run, which gives the work function, has a Gaussian smearing of 0.06 eV, and k-points that span 60 Å or more. In its fixed potential we took the bands and their slopes at 613 k-points in r²SCAN, on a mesh that is 3 times as fine near the Fermi level. Our own script then continued each level linearly across its cell of that mesh, found the chemical potential at 300 K, and averaged the number of open channels over the electrons' energies. The bulk's values are calculated likewise, along the same direction. The nominal thickness is that of a layer that holds the conductor's atoms at the bulk's mean volume for an atom. The excess energy is at 0 K, over as much of the bulk crystal as its atoms make. 1 fΩ m² is 10⁻¹⁵ Ω m², and one quantum is 77.5 µS.", "structure_found_by": "It's a flat cut through the crystal. It keeps r²SCAN's bulk lattice along its plane, in the shortest repeat. PBEsol relaxed all its atoms, both as cut and from a shaken start with no symmetry. The shaken one ended no lower, to within 4 meV, so r²SCAN then relaxed the other. Longer repeats and other packings weren't searched, so it needn't be the lowest form, and a real film might reconstruct or break up. r²SCAN's relaxation has 0.1 eV of smearing, and k-points that span 40 Å or more. With those it also tried a start with parallel moments and one with mixed signs. No moment of 0.1 μB stayed that lowers the cell by 3 meV, so the final runs start with no spin.", "tests": "Our sums gave free electrons' exact conductance within 1% in one, two and three dimensions, but they can miscount at a node or a small gap, usually upwards, unless the mesh there is very fine. Several metals' bulk conductances are within about 1% of those that a second code, our DFT code, gave by another method, and CoSi's and CuAl2's within 3%. A finer mesh moved most tested bulks' by at most about 1%. In seven films, of Cu, Ru, Mo, NiAl, MoP, CoSi and NbAs, a cutoff of 600 eV, 5 Å more vacuum, denser k-points or a finer mesh for the bands moved r²SCAN's conductance by at most 1.1%, its excess energy by 0.4% and its work function by 0.03 eV (0.7%). ", "lab_check": "The conductance hasn't been checked against measurements. The work functions missed our check, on 24 clean faces of ten elements, in films of 1.5 nm or more, against Derry, Kern and Worth's recommended values (as arXiv:1902.07811 quotes them). On average r²SCAN's were 0.28 eV (5.9%) off, PBEsol's 0.20 eV (4.2%) and RPBE's 0.41 eV (8.7%), mostly too low, where our mark was 5%. Their changes between faces were 38 to 43% off, against a mark of 35%, though about 89% had the right sign.", "results": {"r²SCAN": {"ballistic_conductance_along": {"[10-1]": {"in_quanta_of_2e2_over_h_per_nm_of_width": 8.46, "per_area_of_the_cross_section_per_fOhm_m2": 1.07, "the_bulk's_per_fOhm_m2": 0.799, "over_the_bulk's": 1.34, "quanta_with_the_chemical_potential_shifted_by_eV": {"-0.2": 10.1, "-0.1": 9.46, "+0.1": 7.48, "+0.2": 6.47}, "conductivity_over_the_bulk's_if_all_states_had_one_lifetime": 1.08}, "[1-21]": {"in_quanta_of_2e2_over_h_per_nm_of_width": 8.2, "per_area_of_the_cross_section_per_fOhm_m2": 1.04, "the_bulk's_per_fOhm_m2": 0.812, "over_the_bulk's": 1.28, "quanta_with_the_chemical_potential_shifted_by_eV": {"-0.2": 9.72, "-0.1": 9.14, "+0.1": 7.29, "+0.2": 6.34}, "conductivity_over_the_bulk's_if_all_states_had_one_lifetime": 1.08}}, "density_of_states_at_the_chemical_potential_per_eV_and_atom_of_the_conductor": 0.519, "the_bulk's_density_of_states": 0.32, "work_function_eV": 5.31, "excess_energy_eV_per_atom": 0.41, "excess_energy_per_nominal_surface_J_m2": 1.61}, "PBEsol": {"lengths_scaled_by": 0.9999, "ballistic_conductance_along": {"[10-1]": {"in_quanta_of_2e2_over_h_per_nm_of_width": 8.41, "per_area_of_the_cross_section_per_fOhm_m2": 1.06, "the_bulk's_per_fOhm_m2": 0.804, "over_the_bulk's": 1.32, "quanta_with_the_chemical_potential_shifted_by_eV": {"-0.2": 9.95, "-0.1": 9.4, "+0.1": 7.39, "+0.2": 6.35}, "conductivity_over_the_bulk's_if_all_states_had_one_lifetime": 1.06}, "[1-21]": {"in_quanta_of_2e2_over_h_per_nm_of_width": 8.16, "per_area_of_the_cross_section_per_fOhm_m2": 1.03, "the_bulk's_per_fOhm_m2": 0.819, "over_the_bulk's": 1.26, "quanta_with_the_chemical_potential_shifted_by_eV": {"-0.2": 9.67, "-0.1": 9.11, "+0.1": 7.22, "+0.2": 6.24}, "conductivity_over_the_bulk's_if_all_states_had_one_lifetime": 1.06}}, "density_of_states_at_the_chemical_potential_per_eV_and_atom_of_the_conductor": 0.535, "the_bulk's_density_of_states": 0.337, "work_function_eV": 5.21, "excess_energy_eV_per_atom": 0.42, "excess_energy_per_nominal_surface_J_m2": 1.65}, "RPBE": {"lengths_scaled_by": 1.0134, "ballistic_conductance_along": {"[10-1]": {"in_quanta_of_2e2_over_h_per_nm_of_width": 8.32, "per_area_of_the_cross_section_per_fOhm_m2": 1.04, "the_bulk's_per_fOhm_m2": 0.783, "over_the_bulk's": 1.32, "quanta_with_the_chemical_potential_shifted_by_eV": {"-0.2": 9.8, "-0.1": 9.33, "+0.1": 7.28, "+0.2": 6.21}, "conductivity_over_the_bulk's_if_all_states_had_one_lifetime": 1.06}, "[1-21]": {"in_quanta_of_2e2_over_h_per_nm_of_width": 8.07, "per_area_of_the_cross_section_per_fOhm_m2": 1.01, "the_bulk's_per_fOhm_m2": 0.798, "over_the_bulk's": 1.26, "quanta_with_the_chemical_potential_shifted_by_eV": {"-0.2": 9.53, "-0.1": 9.04, "+0.1": 7.12, "+0.2": 6.12}, "conductivity_over_the_bulk's_if_all_states_had_one_lifetime": 1.06}}, "density_of_states_at_the_chemical_potential_per_eV_and_atom_of_the_conductor": 0.562, "the_bulk's_density_of_states": 0.354, "work_function_eV": 5.06, "excess_energy_eV_per_atom": 0.328, "excess_energy_per_nominal_surface_J_m2": 1.26}}, "agreement_on_the_conductance_per_area": {"[10-1]": {"range_across_methods_as_percent_of_their_mean": 3, "it_is": "above the bulk's in every method"}, "[1-21]": {"range_across_methods_as_percent_of_their_mean": 3, "it_is": "above the bulk's in every method"}}, "inside_the_film": {"about": "In r²SCAN. The shares of the conductance along [10-1] weigh each state by its projections on the atoms' spheres, which favour d orbitals.", "layers": 6, "spacings_of_the_top_layers_in_the_bulk_and_here_A": [[0.767, 0.674], [0.767, 0.793], [1.534, 1.497]], "percent_of_the_conductance_by_layer_from_the_top": [["Si", 6.5], ["Co", 38.9], ["Si", 4.6], ["Si", 4.6], ["Co", 38.9], ["Si", 6.5]]}, "structure_in_r²SCAN": {"repeat_A": [[3.757, 0.0, 0.0], [1.8785, 3.2536, 0.0]], "currents'_directions": {"[10-1]": [1.0, 0.0, 0.0], "[1-21]": [0.0, -1.0, 0.0]}, "atoms_A": [["Si", 0.0, 0.0, 7.584], ["Co", 3.757, 2.169, 8.258], ["Si", 1.878, 1.085, 9.052], ["Si", 3.757, 2.169, 10.548], ["Co", 1.878, 1.085, 11.342], ["Si", 0.0, 0.0, 12.016]]}, "run_times": ["r²SCAN relaxation of a bulk crystal, in VASP, 2 runs (3 atoms): 20 to 49 s each on 16 vCPUs (AMD EPYC).", "r²SCAN bands of a bulk crystal, in VASP (3 atoms): 301 s on 32 vCPUs (AMD EPYC).", "PBEsol relaxation of a bulk crystal, in VASP, 2 runs (3 atoms): 12 to 26 s each on 16 vCPUs (AMD EPYC).", "PBEsol bands of a bulk crystal, in VASP (3 atoms): 138 s on 32 vCPUs (AMD EPYC).", "RPBE relaxation of a bulk crystal, in VASP, 2 runs (3 atoms): 9 to 20 s each on 16 vCPUs (AMD EPYC).", "RPBE bands of a bulk crystal, in VASP (3 atoms): 169 s on 32 vCPUs (AMD EPYC).", "PBEsol relaxation of a film, in VASP, 2 runs (6 atoms): 44 to 126 s each on 16 vCPUs (AMD EPYC).", "r²SCAN relaxation of a film, in VASP (6 atoms): 180 s on 16 vCPUs (AMD EPYC).", "r²SCAN single point of a film, in VASP, 2 runs (6 atoms): 108 to 154 s each on 16 vCPUs (AMD EPYC).", "r²SCAN bands of a film, in VASP (6 atoms): 671 s on 16 vCPUs (AMD EPYC).", "r²SCAN single point of a bulk crystal, in VASP (3 atoms): 129 s on 16 vCPUs (AMD EPYC).", "PBEsol bands of a film, in VASP (6 atoms): 401 s on 16 vCPUs (Intel Xeon).", "PBEsol single point of a bulk crystal, in VASP (3 atoms): 29 s on 16 vCPUs (AMD EPYC).", "RPBE bands of a film, in VASP (6 atoms): 410 s on 16 vCPUs (AMD EPYC).", "RPBE single point of a bulk crystal, in VASP (3 atoms): 45 s on 16 vCPUs (AMD EPYC)."]}